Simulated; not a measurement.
{"formula": "Hf3CuZn3", "space_group": "Imm2", "property": "Bader charges", "method": {"name": "r²SCAN, with Bader's analysis of the density", "program": "our DFT code", "known_error": "In our tests on over 100 crystals, our DFT code's and VASP's mean charges of an element differed by 0.01 e in the median, and by about 0.3 e at most, in perchlorates, where our DFT code's match a calculation with all the electrons."}, "notes": ["Sites are numbered by element in the order of the structure's list, and are given only where an element's atoms differ by 0.05 e or more.", "A Bader charge is not an oxidation state: in a salt it's usually smaller, and in an alloy it also counts how the atoms share the space.", "Our own script averages the atoms' charges, and gives any maximum of the density on a bond between two like atoms of a non-metal or metalloid to those atoms.", "Electrons between the atoms, as in an electride, count as an atom's unless the density has a maximum there.", "The values leave out spin–orbit coupling."], "caution": "The crystal's structure or ground state is in some doubt; see the notes after the results.", "structure": {"cell": {"a": 3.215, "b": 4.141, "c": 18.057}, "sites": [["Hf", "2a", 0, 0, 0], ["Hf", "2a", 0, 0, 0.3995], ["Hf", "2b", 0, 0.5, 0.1938], ["Cu", "2b", 0, 0.5, 0.6306], ["Zn", "2a", 0, 0, 0.5574], ["Zn", "2a", 0, 0, 0.8384], ["Zn", "2b", 0, 0.5, 0.7639]], "relaxed_in": "r²SCAN", "starting_structure": "a calculated one from the Alexandria database"}, "values": {"mean_charges_e": {"Hf": 1.19, "Cu": -0.92, "Zn": -0.88}, "charges_of_unlike_sites_e": {"Hf1": 1.08, "Hf2": 1.01, "Hf3": 1.48, "Zn1": -0.99, "Zn2": -0.96, "Zn3": -0.7}, "mean_basin_volumes_Å3": {"Hf": 16.6, "Cu": 16.7, "Zn": 17.9}}, "ground_state": {"method": "r²SCAN", "program": "our DFT code", "energy_above_hull_meV_per_atom": 55, "magnetic_order": "ferromagnetic", "kind_of_order_is_decided_in_this_method": false}, "notes_on_the_results": {"notes": ["The remaining notes are on the crystal's structure and ground state.", "The magnetic order is undecided, since a rougher run with opposed spins, which are slight within the atomic spheres, ended near or below parallel spins and wasn't followed up. DFT often gives a metal weak moments that the real one lacks, so this one's may not be real."]}, "run_times": {"this_property": ["Our DFT code, r²SCAN single point with Bader charges (7 atoms, 720 k-points, spin-polarised): 75 s on 16 vCPUs (AMD EPYC)."]}}